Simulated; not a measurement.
{"formula": "SmPt4In", "space_group": "F-43m", "property": "surface energy and work function", "of": {"face": "(1 1 0)", "termination": "half a plane of Pt, with SmPt2In at 1.34 Å beneath it as cut"}, "method": {"name": "r²SCAN on a slab", "program": "our DFT code", "known_error": "In our r²SCAN tests, work functions were 0.2 eV too low on average and up to 0.7 (37 faces of 16 crystals), and five elements' mean surface energies within 21% of measurement; compounds' are untested."}, "notes": ["The surface stress is rough: in our test on one face of a metal, it went from 0.8 to 1.9 N/m with the mesh and the thickness.", "The cut leaves half of one plane on each side, and a face that ends in a whole plane can have very different values.", "The cut breaks 19.5 Sm–Pt (3.16 Å), 14.6 Pt–In (3.16 Å), 14.6 Pt–Pt (2.71 Å) and 4.9 Sm–In (3.30 Å) bonds per nm², for the two new faces together.", "The slab is bare and stoichiometric. A learned potential (PET-OMat) chose its cut and starting positions, from which r²SCAN relaxed it, with its middle held. A reconstruction may have been missed, and no other thickness was tried.", "The values leave out spin–orbit coupling.", "The remaining notes are on the crystal's structure and ground state.", "Sm is calculated as trivalent, with its 4f electrons held in the core, so their moment and levels are left out. Its PAW file is pslibrary's, regenerated with an added f projector that was set by agreement with VASP.", "The ground state's values with spin–orbit coupling are our DFT code's without it, plus the changes that VASP finds in r²SCAN, since our DFT code can't add it with our PAW files that hold 4f electrons in the core."], "caution": "Some of these results are doubtful; see the notes after them.", "structure": {"cell": {"a": 7.623}, "sites": [["Sm", "4a", 0, 0, 0], ["Pt", "16e", 0.6245, 0.6245, 0.6245], ["In", "4c", 0.25, 0.25, 0.25]], "relaxed_in": "r²SCAN", "starting_structure": "a calculated one from the Materials Project", "slab": {"atoms": 30, "thickness_A": 13.5, "surface_cell": {"a": 5.39, "b": 7.62, "gamma": 90.0}}}, "values": {"surface_energy_J_per_m2": 1.32, "work_function_eV": 4.16, "tensile_surface_stress_averaged_over_directions_N_per_m": 1.5, "outer_atoms_move_out_from_slab_middle_A": {"Pt": -0.15}}, "ground_state": {"method": "r²SCAN", "program": "our DFT code", "energy_above_hull_meV_per_atom": 0, "magnetic_order_without_4f_moments": "none"}, "notes_on_the_results": {"notes": ["Relaxing moves In atoms by up to 1.4 Å, so the values are of a face that has rearranged, and may no longer end as it was cut.", "Another cut of this face gives 1.37 J/m², as the mean of its two sides.", "Another cut of this face gives 1.36 J/m², as the mean of its two sides."]}, "run_times": {"this_property": ["The learned potential PET-OMat, first guess at the structure, which DFT may not use (6 atoms): 7 s on 4 vCPUs (Intel Xeon).", "The learned potential PET-OMat, screening and relaxations of candidate slabs, 3 runs (at most 112 atoms): from 61 s (1 face) to 3.6 min (7 faces) on 16 vCPUs (AMD EPYC), summing to 6.3 min.", "Our DFT code, r²SCAN relaxation in a fixed cell, 6 runs (cell with vacuum): from 31 s (24 atoms, 49 k-points, 6 steps) to 3.4 min (60 atoms, 21 k-points, 6 steps) on 16 vCPUs (AMD EPYC), summing to 9.4 min.", "Our DFT code, r²SCAN single point, 9 runs: from 29 s (24 atoms, 121 k-points, cell with vacuum) to 3.5 min (60 atoms, 44 k-points, cell with vacuum) on 16 vCPUs (AMD EPYC), summing to 14 min.", "Our DFT code, r²SCAN single point, 2 runs (6 atoms): 77 s (1,815 k-points) and 2.6 min (2,200 k-points) on 4 vCPUs (AMD EPYC).", "Together these used 8.2 vCPU-hours.", "These runs were for 6 cuts of its faces together."]}}